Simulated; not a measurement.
{"formula": "Ca2Au3ZnGa4", "space_group": "P-4m2", "property": "Bader charges", "method": {"name": "r²SCAN, with Bader's analysis of the density", "program": "our DFT code", "known_error": "In our tests on over 100 crystals, our DFT code's and VASP's mean charges of an element differed by 0.01 e in the median, and by about 0.3 e at most, in perchlorates, where our DFT code's match a calculation with all the electrons."}, "notes": ["Sites are numbered by element in the order of the structure's list, and are given only where an element's atoms differ by 0.05 e or more.", "A Bader charge is not an oxidation state: in a salt it's usually smaller, and in an alloy it also counts how the atoms share the space.", "Our own script averages the atoms' charges, and gives any maximum of the density on a bond between two like atoms of a non-metal or metalloid to those atoms.", "Electrons between the atoms, as in an electride, count as an atom's unless the density has a maximum there.", "The values leave out spin–orbit coupling."], "values": {"mean_charges_e": {"Ca": 1.45, "Au": -1.24, "Zn": -0.02, "Ga": 0.21}, "charges_of_unlike_sites_e": {"Au1": -1.07, "Au2": -1.32, "Ga1": 0.39, "Ga2": 0.38, "Ga3": 0.03}, "mean_basin_volumes_Å3": {"Ca": 14.4, "Au": 27.6, "Zn": 17.3, "Ga": 17.5}}, "structure": {"cell": {"a": 4.256, "c": 10.966}, "sites": [["Ca", "2g", 0, 0.5, 0.2463], ["Au", "1a", 0, 0, 0], ["Au", "2g", 0, 0.5, 0.6375], ["Zn", "1b", 0.5, 0.5, 0], ["Ga", "1c", 0.5, 0.5, 0.5], ["Ga", "1d", 0, 0, 0.5], ["Ga", "2g", 0, 0.5, 0.8671]], "relaxed_in": "r²SCAN", "starting_structure": "a calculated one from the Alexandria database"}, "ground_state": {"method": "r²SCAN", "program": "our DFT code", "energy_above_hull_meV_per_atom": 8, "magnetic_order": "none"}, "run_times": {"this_property": ["Our DFT code, r²SCAN single point with Bader charges (10 atoms, 432 k-points): 38 s on 4 vCPUs (AMD EPYC)."]}}